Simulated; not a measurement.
{"formula": "Cs2RbNdF6", "space_group": "P2_1/c", "property": "effective masses", "method": {"name": "r²SCAN without spin–orbit coupling or phonons, as the bare bands' conductivity masses, averaged over each edge's carriers at 300 K", "program": "Our DFT code and BoltzTraP2 26.3.1"}, "notes": ["A carrier's mass is the harmonic mean over directions.", "The distance to the next band is the least at one k-point, among the states within 0.1 eV of the edge.", "Real 4f levels, which are left out, can lie within the gap, and then take the place of a band edge.", "The remaining notes are on the crystal's structure and ground state.", "Nd is calculated as trivalent, with its 4f electrons held in the core, so their moment and levels are left out. Its PAW file is pslibrary's, regenerated with an added f projector that was set by agreement with VASP.", "The gap in r²SCAN is usually too narrow, but the 4f levels that are left out, above all Pr's and Tb's, can really lie inside a wide gap, and make the real one narrower still."], "caution": "Some of these results are doubtful; see the notes after them.", "structure": {"cell": {"a": 6.884, "b": 7.009, "c": 11.911, "beta": 125.12}, "sites": [["Cs", "4e", 0.2374, 0.0388, 0.7488], ["Rb", "2a", 0, 0, 0], ["Nd", "2d", 0.5, 0, 0.5], ["F", "4e", 0.1958, 0.189, 0.4598], ["F", "4e", 0.2625, 0.7389, 0.4479], ["F", "4e", 0.3612, 0.0353, 0.2748]], "relaxed_in": "r²SCAN", "starting_structure": "a calculated one from the Alexandria database"}, "values": {"electron_mass_mₑ": 0.5, "electron_masses_by_direction_mₑ": {"at 7° from the normal to the ab plane": 0.49, "along b": 0.5, "at 7° from a": 0.51}, "electron_density_of_states_mass_mₑ": 0.5, "effective_density_of_conduction_states_at_300_K_per_cm3": 8.8e+18, "conduction_bottom_at": "Γ", "distance_to_the_next_conduction_band_eV": 1.2, "hole_mass_mₑ": 9.6, "hole_masses_by_direction_mₑ": {"along b": 7.9, "along a": 8.0, "normal to the ab plane": 16}, "hole_density_of_states_mass_mₑ": 29, "effective_density_of_valence_states_at_300_K_per_cm3": 3.9e+21, "valence_top_at": "Γ", "distance_to_the_next_valence_band_eV": 0.0}, "ground_state": {"method": "r²SCAN", "program": "our DFT code", "energy_above_hull_meV_per_atom": 24, "magnetic_order_without_4f_moments": "none"}, "notes_on_the_results": {"notes": ["A check of the slopes at some points suggests that the interpolation makes the holes about 13% too heavy."], "on_the_method": {"known_error": "We have no test on bands as narrow as its holes', whose masses depend strongly on the functional, and whose real carriers often hop as small polarons."}}, "run_times": {"this_property": ["Our DFT code, r²SCAN single point with band energies, 5 runs (20 atoms, 24 k-points): from 15 s (bands at 39 k-points) to 59 s (bands at 320 k-points) on 16 vCPUs, summing to 2.5 min.", "BoltzTraP2, band interpolation and Boltzmann transport (20 atoms, 25 bands, 513 irreducible k-points): 6 s on 4 vCPUs (AMD EPYC).", "Together these used 40 vCPU-minutes."]}}